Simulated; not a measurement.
{"material": "amorphous Zr₀.₉Ti₀.₁O₂ on monolayer MoSe₂", "family": "amorphous insulators on monolayer channels", "design": {"channel": "MoSe2", "host": "Zr", "guest": "Ti", "share": 0.1, "nitrogen": 0}, "what": "one cell of amorphous Zr₀.₉Ti₀.₁O₂", "formula": "Ti3Zr30O66", "method": "Quenched from the melt with the learned potential PET-MAD, which also gave the vibrations, and relaxed with its cell in r²SCAN (our DFT code). The gap with vibrations is from one snapshot, so its difference from the gap at rest is noisy. A gap is at Γ. It passes over one filled level for every 20 anions, and up to as many empty ones that are spread over fewer than ten atoms. The optical permittivity is from r²SCAN in VASP.", "check_against_measurements": {"summary": "This method failed its check, against 20 barriers for holes by photoemission on MoS₂ and WS₂ of one or more layers. A change of insulator was 1.31 eV off (root mean square), where 0.5 was allowed and predicting no change gives 1.28. The values were 1.0 eV off, and the worst, one each of TiO₂ and ZnO, 2.5 eV. Three changes of channel on silica were 0.95 eV off, against 0.57. Six conduction edges by internal photoemission were from 0.4 eV too low to 1.4 eV too high. These figures are from before hydrogen was tethered to the anions in the melt. The channel's gap, which the barrier for electrons subtracts, is unchecked, as are the density, the permittivity and the bonds.", "properties": {}}, "caveats": ["By our own rule, a cell is partly crystallised if its cations' strongest Bragg peak is over half a perfect crystal's. Glassy ones have 0.15 to 0.4 of it, and some lie between.", "The hybrid's gaps of these glasses can miss those of real films by about 2 eV either way. Silica's is 9.9 eV against a measured 8.9 (Afanas'ev and Stesmans, 2000)."], "quench_ps": 13.8, "partly_crystallised": false, "density_g_cm3": 5.172, "optical_permittivity_zz": 4.568, "gap_ev": {"r2scan": 3.916, "hse06": 5.148, "dielectric_dependent_pbe0": 5.61, "dielectric_dependent_pbe0_with_vibrations": 5.341}, "cations": {"Ti": {"anions_around": 5.667, "median_bond_angstrom": 1.96}, "Zr": {"anions_around": 6.7, "median_bond_angstrom": 2.126}}, "largest_force_left_ev_angstrom": 0.023, "structure_from_learned_potential": {"lattice_angstrom": [[10.842, 0.0, 0.0], [0.0, 10.842, 0.0], [0.0, 0.0, 10.842]], "sites_fractional": [["O", 0.8977, 0.8007, 0.1546], ["Zr", 0.1912, 0.341, 0.3331], ["Zr", 0.171, 0.5917, 0.5122], ["Zr", 0.7274, 0.4749, 0.2984], ["O", 0.0574, 0.0019, 0.3787], ["O", 0.2377, 0.8267, 0.8292], ["O", 0.1309, 0.5654, 0.9031], ["Zr", 0.7296, 0.0607, 0.8715], ["Zr", 0.0622, 0.8117, 0.7263], ["Zr", 0.2018, 0.3997, 0.9968], ["O", 0.4489, 0.2777, 0.7028], ["O", 0.6173, 0.0598, 0.0133], ["Zr", 0.5144, 0.6237, 0.0576], ["Zr", 0.4691, 0.1813, 0.3634], ["O", 0.6451, 0.9792, 0.7243], ["O", 0.7577, 0.6811, 0.663], ["O", 0.2019, 0.7475, 0.6148], ["O", 0.1787, 0.2062, 0.9774], ["Zr", 0.4285, 0.4876, 0.783], ["O", 0.1072, 0.9635, 0.608], ["Zr", 0.2384, 0.7097, 0.9772], ["Ti", 0.9837, 0.1113, 0.2665], ["O", 0.9939, 0.7683, 0.9101], ["O", 0.4246, 0.6633, 0.7424], ["O", 0.8403, 0.4099, 0.6942], ["O", 0.6591, 0.2066, 0.7695], ["O", 0.5521, 0.8066, 0.5345], ["O", 0.3529, 0.6686, 0.4594], ["O", 0.8442, 0.5195, 0.9069], ["Zr", 0.696, 0.3773, 0.8372], ["O", 0.9047, 0.1059, 0.927], ["O", 0.1026, 0.7187, 0.3746], ["Zr", 0.9967, 0.4984, 0.7883], ["O", 0.6258, 0.7997, 0.1587], ["O", 0.0136, 0.3504, 0.9294], ["O", 0.0473, 0.4967, 0.1426], ["O", 0.0559, 0.4442, 0.4519], ["Zr", 0.4903, 0.9395, 0.1044], ["O", 0.2851, 0.375, 0.8342], ["O", 0.0919, 0.9906, 0.8634], ["O", 0.8109, 0.565, 0.1319], ["O", 0.3981, 0.975, 0.7043], ["Zr", 0.266, 0.1283, 0.1242], ["O", 0.0829, 0.0291, 0.1365], ["O", 0.6442, 0.6818, 0.9397], ["O", 0.2895, 0.4774, 0.6112], ["Zr", 0.2209, 0.0458, 0.4796], ["O", 0.1558, 0.7453, 0.1374], ["O", 0.8435, 0.6198, 0.3549], ["Ti", 0.5221, 0.1257, 0.6566], ["O", 0.2738, 0.3295, 0.1537], ["O", 0.5522, 0.4569, 0.926], ["Zr", 0.9491, 0.3121, 0.5404], ["O", 0.2157, 0.1406, 0.743], ["O", 0.6126, 0.0186, 0.2622], ["O", 0.4162, 0.7849, 0.011], ["O", 0.2703, 0.1468, 0.3173], ["O", 0.6096, 0.2841, 0.2993], ["O", 0.8945, 0.891, 0.6746], ["Zr", 0.7229, 0.5254, 0.5801], ["O", 0.3197, 0.8995, 0.4435], ["O", 0.7428, 0.2828, 0.996], ["O", 0.3322, 0.9362, 0.1996], ["O", 0.3858, 0.3484, 0.3911], ["O", 0.3543, 0.0271, 0.9717], ["Zr", 0.676, 0.1855, 0.1591], ["Zr", 0.4327, 0.5324, 0.349], ["Zr", 0.9747, 0.9429, 0.0066], ["Zr", 0.7483, 0.8933, 0.2612], ["O", 0.4036, 0.6753, 0.2231], ["Zr", 0.8097, 0.7046, 0.9887], ["O", 0.1435, 0.2345, 0.4996], ["O", 0.5907, 0.1278, 0.512], ["Zr", 0.9886, 0.6506, 0.2429], ["O", 0.835, 0.0542, 0.1862], ["Zr", 0.0496, 0.1842, 0.8271], ["O", 0.458, 0.147, 0.1643], ["Zr", 0.3877, 0.7925, 0.6153], ["O", 0.936, 0.1546, 0.6651], ["O", 0.8019, 0.4004, 0.4609], ["Zr", 0.2713, 0.2934, 0.644], ["O", 0.3456, 0.5526, 0.9927], ["O", 0.7963, 0.8941, 0.9503], ["O", 0.2393, 0.5206, 0.3331], ["O", 0.9018, 0.1667, 0.4219], ["O", 0.5647, 0.5109, 0.2024], ["O", 0.0748, 0.3478, 0.7009], ["Zr", 0.7098, 0.8458, 0.609], ["O", 0.7963, 0.9071, 0.4453], ["O", 0.5972, 0.4615, 0.6931], ["O", 0.0518, 0.2551, 0.2312], ["Zr", 0.9398, 0.0151, 0.5368], ["Zr", 0.8973, 0.4068, 0.0692], ["Ti", 0.278, 0.998, 0.8273], ["O", 0.3677, 0.1474, 0.5379], ["O", 0.0202, 0.6269, 0.6602], ["O", 0.6004, 0.5365, 0.4386], ["O", 0.8133, 0.3265, 0.2112], ["Zr", 0.2735, 0.7818, 0.297]]}, "structure_after_r2scan": {"lattice_angstrom": [[11.135, -0.064, -0.089], [-0.064, 10.543, -0.052], [-0.089, -0.052, 10.766]], "sites_fractional": [["O", 0.9152, 0.8002, 0.1468], ["Zr", 0.188, 0.3496, 0.3133], ["Zr", 0.1658, 0.5984, 0.5036], ["Zr", 0.7315, 0.4949, 0.308], ["O", 0.0432, 0.0014, 0.3729], ["O", 0.242, 0.8424, 0.8181], ["O", 0.1452, 0.5703, 0.8915], ["Zr", 0.7277, 0.0829, 0.8828], ["Zr", 0.0491, 0.8184, 0.7196], ["Zr", 0.2044, 0.3937, 0.9884], ["O", 0.4429, 0.2907, 0.6995], ["O", 0.6144, 0.0635, 0.0203], ["Zr", 0.5245, 0.6031, 0.0659], ["Zr", 0.4586, 0.1753, 0.3703], ["O", 0.641, 0.9917, 0.7384], ["O", 0.7515, 0.696, 0.6772], ["O", 0.1927, 0.7519, 0.6135], ["O", 0.1969, 0.1782, 0.9493], ["Zr", 0.4326, 0.4699, 0.8019], ["O", 0.088, 0.9591, 0.5934], ["Zr", 0.273, 0.7056, 0.9463], ["Ti", 0.9807, 0.1092, 0.2558], ["O", 0.975, 0.7591, 0.8994], ["O", 0.3886, 0.6554, 0.7723], ["O", 0.8323, 0.4239, 0.7125], ["O", 0.6507, 0.2246, 0.7816], ["O", 0.5371, 0.7992, 0.5768], ["O", 0.3514, 0.6781, 0.4658], ["O", 0.8645, 0.5142, 0.9373], ["Zr", 0.7012, 0.4021, 0.8673], ["O", 0.908, 0.1076, 0.9193], ["O", 0.1125, 0.7284, 0.3574], ["Zr", 0.9942, 0.5091, 0.7967], ["O", 0.6607, 0.762, 0.124], ["O", 0.025, 0.3428, 0.9279], ["O", 0.0841, 0.4844, 0.1263], ["O", 0.0528, 0.4585, 0.4203], ["Zr", 0.5004, 0.9326, 0.1059], ["O", 0.2761, 0.3719, 0.8199], ["O", 0.0835, 0.9846, 0.852], ["O", 0.8651, 0.5589, 0.1703], ["O", 0.3951, 0.9934, 0.7191], ["Zr", 0.2697, 0.1118, 0.1201], ["O", 0.0815, 0.0298, 0.1276], ["O", 0.6593, 0.6091, 0.9373], ["O", 0.2826, 0.48, 0.5831], ["Zr", 0.2062, 0.0518, 0.4798], ["O", 0.1821, 0.7371, 0.1147], ["O", 0.761, 0.6849, 0.3529], ["Ti", 0.5197, 0.1325, 0.6723], ["O", 0.2704, 0.3115, 0.1414], ["O", 0.5357, 0.4173, 0.9479], ["Zr", 0.9556, 0.3282, 0.5294], ["O", 0.1974, 0.1365, 0.7139], ["O", 0.6188, 0.9762, 0.2529], ["O", 0.4417, 0.7709, 0.0065], ["O", 0.2505, 0.1416, 0.3097], ["O", 0.6127, 0.2575, 0.3254], ["O", 0.8859, 0.9022, 0.6751], ["Zr", 0.7173, 0.5332, 0.6001], ["O", 0.3156, 0.9112, 0.448], ["O", 0.7576, 0.2734, 0.0008], ["O", 0.3399, 0.9283, 0.196], ["O", 0.38, 0.3481, 0.3734], ["O", 0.3624, 0.0159, 0.977], ["Zr", 0.6776, 0.1743, 0.1782], ["Zr", 0.4376, 0.5339, 0.3636], ["Zr", 0.9696, 0.9406, 0.9962], ["Zr", 0.7595, 0.8506, 0.2677], ["O", 0.4324, 0.6828, 0.2353], ["Zr", 0.8028, 0.7067, 0.9944], ["O", 0.138, 0.2499, 0.4849], ["O", 0.5736, 0.1133, 0.5238], ["Zr", 0.0416, 0.6564, 0.2011], ["O", 0.8366, 0.0509, 0.1889], ["Zr", 0.0427, 0.1841, 0.8117], ["O", 0.4605, 0.1342, 0.1794], ["Zr", 0.3721, 0.7981, 0.64], ["O", 0.9303, 0.1676, 0.6551], ["O", 0.8167, 0.4381, 0.467], ["Zr", 0.265, 0.3009, 0.6344], ["O", 0.3525, 0.5364, 0.998], ["O", 0.7904, 0.895, 0.9479], ["O", 0.2467, 0.5338, 0.3175], ["O", 0.9057, 0.1832, 0.4125], ["O", 0.5703, 0.4966, 0.2139], ["O", 0.0692, 0.3621, 0.6919], ["Zr", 0.6994, 0.8615, 0.6149], ["O", 0.7809, 0.9254, 0.4517], ["O", 0.597, 0.476, 0.7197], ["O", 0.033, 0.2678, 0.2102], ["Zr", 0.9267, 0.022, 0.5275], ["Zr", 0.9167, 0.3866, 0.092], ["Ti", 0.269, 0.0212, 0.8353], ["O", 0.354, 0.1561, 0.534], ["O", 0.0114, 0.6272, 0.6532], ["O", 0.5958, 0.5219, 0.4556], ["O", 0.7974, 0.3315, 0.2194], ["Zr", 0.292, 0.781, 0.302]]}, "run_times": ["r²SCAN and HSE06 on the channel in our DFT code, 2 runs (3 to 12 atoms): 10 to 58 s each on 16 vCPUs (AMD EPYC).", "melt, quench and vibrations of the glass with PET-MAD, 6 runs (99 atoms): 1,673 to 2,534 s each on 4 vCPUs (AMD EPYC, Intel Xeon).", "r²SCAN relaxation of the glass in our DFT code, 6 runs (99 atoms): 88 to 442 s each on 16 vCPUs (AMD EPYC, Intel Xeon).", "levels of the glass in our DFT code, once with HSE06 and twice with dielectric-dependent PBE0, 6 runs (99 atoms): 208 to 513 s each on 16 vCPUs (AMD EPYC, Intel Xeon).", "melt and quench of the film with PET-MAD, 16 runs (132 atoms): 1,542 to 2,679 s each on 4 vCPUs (AMD EPYC).", "relaxation of the sheet on the film with PET-MAD and D3, 16 runs (168 atoms): 608 to 863 s each on 4 vCPUs (AMD EPYC).", "r²SCAN+rVV10 relaxation of the stack in our DFT code, 16 runs (168 atoms): 90 to 227 s each on 16 vCPUs (AMD EPYC, Intel Xeon)."]}